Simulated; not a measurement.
{"formula": "CdPdF4", "space_group": "I4/mcm", "property": "band gap", "method": {"name": "HSE06, without phonons or spin–orbit coupling, but for the values that name the coupling", "program": "dft", "known_error": "We have no test on such crystals, and in our tests on nine compounds of Pd, Pt or Ir without moments, none an oxide, fluoride or chloride, HSE06 missed the measured gap by 0.3 eV on average, either way."}, "notes": ["If this gap lies between the filled and the empty d levels of Pd, excitations within that shell can absorb light far below it.", "Coordinates of k are in the reciprocal axes of the conventional cell."], "structure": {"cell": {"a": 5.459, "c": 10.535}, "sites": [["Cd", "4a", 0, 0, 0.25], ["Pd", "4d", 0, 0.5, 0], ["F", "16l", 0.1786, 0.6786, 0.1363]], "relaxed_in": "r²SCAN", "starting_structure": "a calculated one from the Open Quantum Materials Database"}, "values": {"band_gap_eV": 3.37, "gap_type": "direct", "valence_top_at": "zone-boundary point k = (0.5, 0.5, 0)", "conduction_bottom_at": "zone-boundary point k = (0.5, 0.5, 0)", "least_direct_gap_eV": 3.37, "band_gap_with_spin_orbit_eV": 3.32}, "ground_state": {"method": "r²SCAN", "program": "dft", "energy_above_hull_meV_per_atom": 25, "band_gap_eV": 1.42, "magnetic_order": "none"}, "notes_on_the_results": {"notes": ["The conduction bands are as low at Γ, to within 0.01 eV.", "The gap with spin–orbit coupling is HSE06's, less the 0.05 eV that the coupling takes from the gap in r²SCAN on this structure."]}, "run_times": {"this_property": ["HSE06 single point with band energies (12 atoms, 5×5×5 k-mesh, bands at 4 k-points): 33 s on 16 vCPUs (Intel Xeon).", "r²SCAN+SOC single point with band energies (12 atoms, 75 k-points, with a search for the band edges over many further k-points): 11 s on 16 vCPUs (Intel Xeon).", "Together these used 12 vCPU-minutes.", "Of these, the runs added for a study of the band edges with spin–orbit coupling (methods run: r²SCAN+SOC) used 2.9 vCPU-minutes.", "A calculation may also rest on runs that weren't added for it."]}}